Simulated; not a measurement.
{"formula": "TiCrFeAl", "space_group": "F-43m", "property": "effective masses", "method": {"name": "r²SCAN without spin–orbit coupling or phonons, as the bare bands' conductivity masses, averaged over each edge's carriers at 300 K", "program": "The DFT code and BoltzTraP2 26.3.1", "known_error": "We have no test on magnets, whose masses depend strongly on the functional."}, "notes": ["The distance to the next band is the least at one k-point, among the states within 0.1 eV of the edge.", "A density-of-states mass is that of one band with both spins which would hold as many carriers.", "The moments are held in their order, which a real crystal may have lost at 300 K. Another order, even of nearly the same energy, can halve or double a heavy mass.", "Coordinates of k are in the reciprocal axes of the conventional cell.", "The remaining notes are on the crystal's structure and ground state.", "r²SCAN puts the magnetic metals Cr, Fe and Co too low in energy beside many of their compounds, so one that has been made can seem unstable, most of all where that element is among its competing phases.", "In an intermetallic compound, boride, carbide or silicide of a transition metal, the gap in r²SCAN can be too wide as well as too narrow.", "r²SCAN can choose the wrong magnetic order, or give one to a crystal that really has none."], "caution": "Some of these results are doubtful; see the notes after them.", "values": {"electron_mass_mₑ": 1.2, "electron_density_of_states_mass_mₑ": 3.9, "effective_density_of_conduction_states_at_300_K_per_cm3": 1.9e+20, "conduction_bottom_at": "near k = (0.53, 0.53, 0)", "distance_to_the_next_conduction_band_of_its_spin_eV": 0.33, "distance_to_the_conduction_bottom_of_the_other_spin_eV": 0.39, "hole_mass_mₑ": 0.72, "hole_density_of_states_mass_mₑ": 0.92, "effective_density_of_valence_states_at_300_K_per_cm3": 2.2e+19, "valence_top_at": "Γ", "distance_to_the_next_valence_band_of_its_spin_eV": 0.0, "distance_to_the_valence_top_of_the_other_spin_eV": 0.5}, "structure": {"cell": {"a": 5.968}, "sites": [["Ti", "4a", 0, 0, 0], ["Cr", "4c", 0.25, 0.25, 0.25], ["Fe", "4d", 0.75, 0.75, 0.75], ["Al", "4b", 0.5, 0.5, 0.5]], "relaxed_in": "r²SCAN", "starting_structure": "a calculated one from the Open Quantum Materials Database"}, "ground_state": {"method": "r²SCAN", "program": "dft", "energy_above_hull_meV_per_atom": 4, "magnetic_order": "ferromagnetic"}, "notes_on_the_results": {"notes": ["Three bands of one spin meet at the valence top, to within 5 meV.", "HSE06 puts the conduction bottom at X, so the electrons' masses may differ from these.", "The gap of these bands, 0.53 eV, is well under HSE06's, 1.33, but HSE06 can overstate the gaps of such compounds, so either may be the nearer.", "The real crystal may be a metal, without these band edges."]}, "run_times": {"this_property": ["r²SCAN single point with band energies, 7 runs (4 atoms, 9×9×9 k-mesh, spin-polarised): from 7 s (bands at 22 k-points) to 20 s (bands at 320 k-points) on 4 vCPUs (AMD EPYC), summing to 85 s.", "BoltzTraP2, band interpolation and Boltzmann transport (4 atoms, 8 bands, 492 irreducible k-points): 53 s on 4 vCPUs (AMD EPYC).", "Together these used 9.2 vCPU-minutes."]}}